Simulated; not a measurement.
{"formula": "Sr2MnIr3Ge4", "space_group": "P-4m2", "property": "Mössbauer parameters", "of": {"nucleus": "193Ir"}, "method": {"name": "r²SCAN", "program": "dft", "known_error": "These runs use the DFT code's usual PAW data, as the ground state did."}, "notes": ["The hyperfine field rests on the calculated magnetic order, leaves out its orbital and dipolar parts, which can be as large, and isn't given as a value. It has hardly been tested at this nucleus, and may be several times off.", "Spin–orbit coupling is left out, which can move the gradients at and beside Ir. In our tests it moved some heavy elements' by next to nothing, and Bi's in Bi₂Se₃ by over half.", "The gradients are those of the magnetic state, whose order, uneven filling of the orbitals or slight distortion can give a site a gradient or an asymmetry that the structure's symmetry forbids.", "The remaining notes are on the crystal's structure and ground state.", "r²SCAN can give a metal moments that are too large, or that the real one lacks, and can choose the wrong order."], "caution": "Some of these results are doubtful; see the notes after them.", "values": {"sites": {"Ir1": {"isomer_shift_mm_per_s": -0.16, "quadrupole_splitting_mm_per_s": 0.57, "Vzz_1e21_V_per_m2": 3.69, "asymmetry": 0, "Vzz_axis": "along c", "contact_hyperfine_field_T": null}, "Ir2": {"isomer_shift_mm_per_s": 0.86, "quadrupole_splitting_mm_per_s": -1.43, "Vzz_1e21_V_per_m2": -9.24, "asymmetry": 0.17, "Vzz_axis": "along c (towards a neighbouring Ge)", "contact_hyperfine_field_T": null}}, "mean_isomer_shift_mm_per_s": 0.52}, "structure": {"cell": {"a": 4.282, "c": 10.416}, "sites": [["Sr", "2g", 0, 0.5, 0.2536], ["Mn", "1a", 0, 0, 0], ["Ir", "1b", 0.5, 0.5, 0], ["Ir", "2g", 0, 0.5, 0.6224], ["Ge", "1c", 0.5, 0.5, 0.5], ["Ge", "1d", 0, 0, 0.5], ["Ge", "2g", 0, 0.5, 0.8678]], "relaxed_in": "r²SCAN", "starting_structure": "a calculated one from the Alexandria database"}, "ground_state": {"method": "r²SCAN", "program": "dft", "energy_above_hull_meV_per_atom": 95, "magnetic_order": "antiferromagnetic"}, "notes_on_the_results": {"notes": ["The parameters are for atoms at rest. Velocities are for the γ ray of 73 keV. The splitting has the sign of eQVzz, for the ground level's tabulated quadrupole moment Q of +751 mb (Stone, IAEA, INDC(NDS)-0833, 2021). A site's number counts its element's sites in the structure's order.", "At Ir1, a coarser mesh of k-points changes the quadrupole splitting by 0.05 mm/s.", "At Ir1 the calculation gives a contact hyperfine field of size 20.3 T.", "At Ir2 the calculation gives a contact hyperfine field of size 0.4 T.", "By Löwdin's projections in the DFT code, Ir1's d orbitals hold 8.11 electrons, and dxy + dx²−y² − (dxz + dyz)/2 − dz² is −0.14, with z along the axis of Vzz; Ir2's d orbitals hold 8.15 electrons, and dxy + dx²−y² − (dxz + dyz)/2 − dz² is −0.02, with z along the axis of Vzz. These counts move charge from anions to cations, so they compare only between sites with like neighbours, and to about 0.03 electron. A positive imbalance makes Vzz more positive, but uneven p orbitals, which aren't counted, often outweigh it.", "The isomer shift is against Ir metal, from the density at the nucleus by a straight line that is fitted to the measured shifts of 7 sites. So few sites make the known error itself unsure, and five of them are complex ions, which we calculated in salts of our own choice."]}, "run_times": {"this_property": ["r²SCAN single point with electric field gradients (20 atoms, 484 k-points, spin-polarised): 81 s on 16 vCPUs (Intel Xeon).", "r²SCAN single point with electric field gradients on a coarser k-mesh as a check (20 atoms, 256 k-points, spin-polarised): 4.6 min on 4 vCPUs (Intel Xeon).", "r²SCAN single point (20 atoms, 256 k-points, spin-polarised): 79 s on 16 vCPUs (Intel Xeon).", "Together these used 61 vCPU-minutes."]}}